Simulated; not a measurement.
{"formula": "Zr3Ti2Cu3", "space_group": "Immm", "property": "orbital make-up of the electronic states", "method": {"name": "r²SCAN, with Löwdin's projections of the states", "program": "our DFT code", "known_error": "In our tests on 61 crystals, our DFT code and VASP agreed within 0.05 eV on a centre and 1 point on a share nine times in ten, but another choice of orbitals often changes a share by 10 to 60% of itself, and typically moves a centre by 0.1 eV, or by 0.3 for an early metal's d and 0.7 for a metal's p."}, "notes": ["Our DFT code projects the states on free atoms' orbitals, made orthogonal by Löwdin's method, and our own script averages over energy, so counts and shares are approximate.", "A shell's centre is the mean energy of the middle 80% of its filled states, over all its element's atoms, and its marks are the means around their 10% and 90% points. Its count includes its share of the bonds, so a formally empty shell has one too.", "Energies are from the Fermi level, and states are counted down to −12 eV, or −17 for Zr 4d and Ti 3d. A shell may have gaps between its marks, so its centre is a mean and needn't be a level. Weight in a distant band can pull a mark far out, and the centre too.", "Densities of states are of both spins, and are converged to about 5%, except beside narrow peaks and in dips. Those at the Fermi level are averaged over about 0.1 eV, so beside a steep edge they take in its tail.", "The rest of the states lies in shells that aren't named, such as most elements' outer s, or in no orbital, as between the atoms. Most metals' empty p shells aren't projected on, so their neighbours' counts and shares take in part of that weight.", "The remaining notes are on the crystal's structure and ground state.", "r²SCAN can give a metal moments that are too large, or that the real one lacks, and can choose the wrong order."], "structure": {"cell": {"a": 3.23, "b": 4.552, "c": 18.857}, "sites": [["Zr", "2a", 0, 0, 0], ["Zr", "4j", 0.5, 0, 0.3768], ["Ti", "4i", 0, 0, 0.2413], ["Cu", "2c", 0.5, 0.5, 0], ["Cu", "4j", 0.5, 0, 0.1318]], "relaxed_in": "r²SCAN", "starting_structure": "a calculated one from the Alexandria database"}, "values": {"filled_shells": {"Zr 4d": {"electrons_per_atom": 3.3, "centre_eV": -1.85, "lower_mark_eV": -4.3, "upper_mark_eV": -0.3}, "Ti 3d": {"electrons_per_atom": 2.9, "centre_eV": -1.29, "lower_mark_eV": -3.4, "upper_mark_eV": -0.3}, "Cu 3d": {"electrons_per_atom": 9.6, "centre_eV": -3.47, "lower_mark_eV": -4.0, "upper_mark_eV": -2.6}}, "states_at_the_fermi_level_per_eV_per_atom": 0.87, "mean_states_per_eV_per_atom_in_ranges_from_the_fermi_level": {"−1.5 to 0 eV": 1.0, "−0.3 to 0 eV": 0.82, "0 to 0.3 eV": 0.89, "0 to 1.5 eV": 0.95}, "shares_at_the_fermi_level_percent": {"Zr 4d": 47, "Ti 3d": 28, "Cu 3d": 7, "the rest": 18}, "states_at_the_fermi_level_per_eV_per_atom_of_its_element": {"Zr 4d": 1.09, "Ti 3d": 0.96, "Cu 3d": 0.15}}, "ground_state": {"method": "r²SCAN", "program": "our DFT code", "energy_above_hull_meV_per_atom": 65, "magnetic_order": "ferrimagnetic"}, "notes_on_the_results": {"notes": ["Within 1.5 eV of the Fermi level the density of states, per eV and atom and averaged over about 0.1 eV, is highest (1.26) at −0.50 eV. Within 1.5 eV of the Fermi level it is lowest (0.76) at +1.45 eV."]}, "run_times": {"this_property": ["Our DFT code, r²SCAN single point with density of states (8 atoms, 11×11×11 k-mesh, 21×21×21 k-mesh for the density of states, spin-polarised): 2.1 min on 16 vCPUs (AMD EPYC)."]}}